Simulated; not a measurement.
{"formula": "C10H24CuN4O14", "space_group": "P-1", "property": "effective masses", "method": {"name": "r²SCAN+rVV10 without spin–orbit coupling or phonons, as the bare bands' conductivity masses, averaged over each edge's carriers at 300 K", "program": "The DFT code and BoltzTraP2 26.3.1"}, "notes": ["A carrier's mass is the harmonic mean over directions.", "The distance to the next band is the least at one k-point, among the states within 0.1 eV of the edge.", "A density-of-states mass is that of one band with both spins which would hold as many carriers.", "The moments are held in their order, which a real crystal may have lost at 300 K. Another order, even of nearly the same energy, can halve or double a heavy mass.", "Values are capped at 50 mₑ. A heavier mass is only rough, and the interpolation's noise can make it far too light.", "Coordinates of k are in the reciprocal axes of the conventional cell.", "The remaining notes are on the crystal's structure and ground state.", "r²SCAN binds monovalent Cu in oxides too weakly against divalent Cu and the metal, by about 0.1 eV for each Cu atom in our test against measurement. So it makes Cu₂O unstable against CuO and Cu, though the real one is stable.", "Without a U, the gap in r²SCAN+rVV10 of a compound with moments on an open d shell can be several times too narrow.", "r²SCAN+rVV10 can choose the wrong magnetic order, or give one to a crystal that really has none."], "caution": "Some of these results are doubtful; see the notes after them.", "values": {"electron_mass_mₑ": "over 50", "electron_masses_by_direction_mₑ": {"at 13° from the normal to the ac plane": "over 50", "at 13° from c": "over 50", "at 13° from the normal to the bc plane": "over 50"}, "electron_density_of_states_mass_mₑ": 18, "effective_density_of_conduction_states_at_300_K_per_cm3": 1.9e+21, "conduction_bottom_at": "zone-boundary point k = (0, 0.5, 0)", "distance_to_the_next_conduction_band_of_its_spin_eV": 1.11, "distance_to_the_conduction_bottom_of_the_other_spin_eV": 1.11, "hole_mass_mₑ": "over 50", "hole_masses_by_direction_mₑ": {"at 18° from the normal to the bc plane": "over 50", "at 18° from b": "over 50", "at 3° from the normal to the ab plane": "over 50"}, "hole_density_of_states_mass_mₑ": 16, "effective_density_of_valence_states_at_300_K_per_cm3": 1.7e+21, "valence_top_at": "zone-boundary point k = (0, 0, 0.5)", "distance_to_the_next_valence_band_of_its_spin_eV": 1.02, "distance_to_the_valence_top_of_the_other_spin_eV": 0.45}, "structure": {"cell": {"a": 6.582, "b": 7.501, "c": 10.055, "alpha": 72.33, "beta": 85.34, "gamma": 69.85}, "sites": [["N", "2i", 0.0664, 0.2915, 0.3857], ["N", "2i", 0.4759, 0.3804, 0.3788], ["H", "2i", -0.0336, 0.4387, 0.3507], ["H", "2i", -0.0266, 0.2018, 0.3966], ["H", "2i", 0.1232, 0.2696, 0.4844], ["H", "2i", 0.1783, 0.3804, 0.9215], ["H", "2i", 0.1825, 0.2397, 0.1947], ["H", "2i", 0.2159, 0.5766, 0.9158], ["H", "2i", 0.2603, 0.5359, 0.2099], ["H", "2i", 0.3532, 0.0879, 0.3425], ["H", "2i", 0.3371, 0.8179, 0.2087], ["H", "2i", 0.398, 0.7443, 0.5772], ["H", "2i", 0.4891, 0.3489, 0.179], ["H", "2i", 0.5298, 0.2241, 0.9182], ["Cu", "1a", 0, 0, 0], ["C", "2i", 0.1337, 0.1909, 0.7529], ["C", "2i", 0.1399, 0.989, 0.7404], ["C", "2i", 0.248, 0.2391, 0.2908], ["C", "2i", 0.3695, 0.3854, 0.2566], ["C", "2i", 0.428, 0.5272, 0.4356], ["O", "2i", 0.0695, 0.2221, 0.8693], ["O", "2i", 0.1039, 0.8693, 0.8527], ["O", "2i", 0.1756, 0.9574, 0.6254], ["O", "2i", 0.1858, 0.3091, 0.6523], ["O", "2i", 0.2781, 0.433, 0.9504], ["O", "2i", 0.2856, 0.6924, 0.3946], ["O", "2i", 0.3547, 0.8788, 0.1102]], "relaxed_in": "r²SCAN+rVV10", "starting_structure": "a measured one from the Crystallography Open Database"}, "ground_state": {"method": "r²SCAN+rVV10", "program": "dft", "energy_above_hull_meV_per_atom": 117, "magnetic_order": "ferromagnetic", "kind_of_order_is_decided_in_this_method": false}, "notes_on_the_results": {"notes": ["The conduction band comes within 0.02 eV of its bottom at the zone-boundary point k = (0, 0.5, 0.5) too.", "Electrons, whose edge lies at the zone-boundary point k = (0, 0.5, 0): 1000 mₑ at 13° from the normal to the ac plane, 1800 at 13° from c and 5100 at 13° from the normal to the bc plane, with a harmonic mean of 1700. Their band comes within 0.02 eV of that edge at the zone-boundary point k = (0, 0.5, 0.5), where the gap counts as direct. Their density-of-states mass, that of one band with both spins which would hold as many carriers as all their valleys do, is 18.2 mₑ. At the edge's own wavevector, the next band of its spin lies 1.28 eV higher. Among the states within 0.1 eV of the edge, that vertical distance falls to about 1.11 eV. The other spin's edge lies about 1.11 eV higher.", "The valence band comes within 0.02 eV of its top at the zone-boundary point k = (0, 0.5, 0.5) too.", "Holes, whose edge lies at the zone-boundary point k = (0, 0, 0.5): 170 mₑ at 18° from the normal to the bc plane, 380 at 18° from b and 2400 at 3° from the normal to the ab plane, with a harmonic mean of 340. Their band comes within 0.02 eV of that edge at the zone-boundary point k = (0, 0.5, 0.5), where the gap counts as direct. Their density-of-states mass, that of one band with both spins which would hold as many carriers as all their valleys do, is 16.3 mₑ. At the edge's own wavevector, the next band of its spin lies 1.08 eV lower. Among the states within 0.1 eV of the edge, that vertical distance falls to about 1.02 eV. The other spin's edge lies about 0.45 eV lower.", "HSE06 puts a band edge in another valley, so the masses may differ from these.", "HSE06 puts the valence top in the other spin, so the holes' masses may differ from these.", "The gap of these bands, 1.64 eV, is well under HSE06's, 4.53, but HSE06 can overstate the gaps of such compounds, so either may be the nearer.", "The remaining notes are on the crystal's structure and ground state.", "The crystal's relaxation moved far from the starting structure.", "Its volume ends 6% smaller than in the measured structure from which it began. The calculation leaves out thermal and zero-point expansion.", "The magnetic order is undecided, since the lowest states are too close to rank with confidence."], "on_the_method": {"known_error": "We have no test on magnets or on crystals of molecules or on bands as narrow as its electrons' and holes', whose masses depend strongly on the functional, and whose real carriers often hop as small polarons."}}, "run_times": {"this_property": ["r²SCAN+rVV10 single point with band energies, 5 runs (53 atoms, 112 k-points, spin-polarised): from 28 s (bands at 2 k-points) to 2.5 min (bands at 320 k-points) on 16 vCPUs, summing to 6.0 min.", "BoltzTraP2, band interpolation and Boltzmann transport (53 atoms, 3 bands, 62 irreducible k-points): 4 s on 4 vCPUs (Intel Xeon).", "Together these used 96 vCPU-minutes."]}}